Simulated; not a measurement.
{"formula": "La4SbN2", "space_group": "Cmcm", "property": "Bader charges", "method": {"name": "r²SCAN, with Bader's analysis of the density", "program": "our DFT code", "known_error": "In our tests on over 100 crystals, our DFT code's and VASP's mean charges of an element differed by 0.01 e in the median, and by about 0.3 e at most, in perchlorates, where our DFT code's match a calculation with all the electrons."}, "notes": ["Sites are numbered by element in the order of the structure's list, and are given only where an element's atoms differ by 0.05 e or more.", "A Bader charge is not an oxidation state: in a salt it's usually smaller, and in an alloy it also counts how the atoms share the space.", "Our own script averages the atoms' charges, and gives any maximum of the density on a bond between two like atoms of a non-metal or metalloid to those atoms.", "The values leave out spin–orbit coupling."], "caution": "Some of these results are doubtful; see the notes after them.", "values": {"mean_charges_e": null}, "structure": {"cell": {"a": 4.068, "b": 12.817, "c": 13.248}, "sites": [["La", "4a", 0, 0, 0], ["La", "4c", 0, 0.4161, 0.25], ["La", "8f", 0, 0.2634, 0.6019], ["Sb", "4c", 0, 0.1055, 0.25], ["N", "8f", 0, 0.3616, 0.0593]], "relaxed_in": "r²SCAN", "starting_structure": "a calculated one from the Alexandria database"}, "ground_state": {"method": "r²SCAN", "program": "our DFT code", "energy_above_hull_meV_per_atom": 95, "magnetic_order": "ferromagnetic", "kind_of_order_is_decided_in_this_method": false}, "notes_on_the_results": {"notes": ["A run for this analysis departs from the ground state's: a moment differs by 0.92 μB. So one of the two isn't converged, or they are in different states. For that reason its figures, which follow, don't count as the crystal's values.", "Bader charges, in e, as each element's mean: La +1.35, Sb −1.75 and N −1.83.", "Where an element's atoms differ, their charges by site are: La1 +1.47, La2 +1.15 and La3 +1.40.", "The atoms' regions have mean volumes, in Å³, of: La 24.4, Sb 39.8 and N 17.6.", "The remaining notes are on the crystal's structure and ground state.", "The magnetic order is undecided, since a rougher run with opposed spins, which are slight within the atomic spheres, ended near or below parallel spins and wasn't followed up. DFT often gives a metal weak moments that the real one lacks, so this one's may not be real."]}, "run_times": {"this_property": ["Our DFT code, r²SCAN single point with Bader charges, 2 runs (14 atoms, 288 k-points, spin-polarised): 82 to 89 s each on 16 vCPUs (AMD EPYC)."]}}